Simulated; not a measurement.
{"material": "amorphous Hf₀.₇B₀.₃O₁.₈₅ on monolayer MoS₂", "family": "amorphous insulators on monolayer channels", "design": {"channel": "MoS2", "host": "Hf", "guest": "B", "share": 0.3, "nitrogen": 0}, "what": "one periodic stack of amorphous Hf₀.₇B₀.₃O₁.₈₅ and monolayer MoS₂, with two interfaces", "formula": "Hf28Mo12B12H8O78S24", "method": "A stack is periodic, with one perfect trigonal prismatic sheet of 12 formula units between the two faces of a film of the insulator. The film was melted and quenched alone by the learned potential PET-MAD, with every mass set to 25 u, and four hydrogens on each face, which extra anions balance (two H₂O in an oxide). Restraints kept it within 21 Å, the anions apart, and each hydrogen on an anion near its face. That potential, with D3's dispersion, laid the sheet on the film and set the stack's height. Then r²SCAN+rVV10 relaxed its atoms for up to about eight steps at Γ, and r²SCAN at one other k-point lined up the sheet and the film's middle by the potentials at their atoms. The insulator's edges are medians over 6 cells of the glass alone, which PET-MAD quenched and r²SCAN relaxed. They are from PBE0 with 1/ε∞ of exact exchange, in one snapshot of PET-MAD's zero-point and 300 K vibrations. The sheet is cut from the 2H crystal, as r²SCAN+rVV10 relaxes that. Its edges are the free sheet's in HSE06, each moved as spin–orbit coupling moves r²SCAN's. The code is our DFT code, but for the crystal, the spin–orbit shifts and the glass's ε∞, which are VASP's.", "check_against_measurements": {"summary": "This method failed its check, against 20 barriers for holes by photoemission on MoS₂ and WS₂ of one or more layers. A change of insulator was 1.31 eV off (root mean square), where 0.5 was allowed and predicting no change gives 1.28. The values were 1.0 eV off, and the worst, one each of TiO₂ and ZnO, 2.5 eV. Three changes of channel on silica were 0.95 eV off, against 0.57. Six conduction edges by internal photoemission were from 0.4 eV too low to 1.4 eV too high. These figures are from before hydrogen was tethered to the anions in the melt. The channel's gap, which the barrier for electrons subtracts, is unchecked, as are the density, the permittivity and the bonds.", "properties": {}}, "caveats": ["The barriers rest on the dipoles of the film's faces, which the potential and the assumed amount of hydrogen set, and the standard errors leave that out. The potential feels no long-range field, and nothing keeps a film unpolarised. So a stack's barriers are for the film's middle, between faces whose own can differ by 2 eV. An insulator that is grown on a sheet may meet it quite differently, and its screening of the sheet's gap isn't included.", "A stack has a gap if r²SCAN gives it over 0.3 eV at its one k-point. The others are averaged in, and the mean is unsound if they are the majority.", "By our own rule, a cell is partly crystallised if its cations' strongest Bragg peak is over half a perfect crystal's. Glassy ones have 0.15 to 0.4 of it, and some lie between.", "The hybrid's gaps of these glasses can miss those of real films by about 2 eV either way. Silica's is 9.9 eV against a measured 8.9 (Afanas'ev and Stesmans, 2000).", "The quick quench leaves defects in some films, such as molecules of water, or silicon with under four anions."], "against_photoemission": "This very pair wasn't compared. In the check's HfO₂ on multilayer MoS₂, the barrier for holes is 0.19 eV above the median of 2 series of measurements (whose values span 0.2 eV). This design may miss by another amount.", "this_stack": {"electron_barrier_ev": 2.099, "hole_barrier_ev": 2.63, "r2scan_gap_at_one_k_point_ev": 2.139}, "mean_of_all_stacks": {"electron_barrier_ev": 2.389, "hole_barrier_ev": 2.337, "percent_with_a_gap": 100.0}, "partly_crystallised": false, "strongest_bragg_peak_of_the_cations": 0.185, "closest_pair_across_without_hydrogen": {"atoms": "S–O", "angstrom": 3.12}, "hydrogens_on_no_anion": 0, "oxygens_with_two_or_more_hydrogens": 0, "quench_ps": 13.8, "structure_from_learned_potential": {"lattice_angstrom": [[11.0, 0.0, 0.0], [-5.5, 9.526, 0.0], [0.0, 0.0, 26.148]], "sites_fractional": [["Mo", 0.1517, 0.6566, 0.0506], ["S", 0.8193, 0.3241, 0.9909], ["S", 0.8187, 0.3236, 0.1096], ["Mo", 0.3195, 0.9916, 0.0502], ["S", 0.9849, 0.6563, 0.9913], ["S", 0.9851, 0.6581, 0.1097], ["Mo", 0.1526, 0.1576, 0.0499], ["S", 0.8192, 0.8241, 0.9898], ["S", 0.8172, 0.8243, 0.1078], ["Mo", 0.3187, 0.4904, 0.05], ["S", 0.9866, 0.1589, 0.9904], ["S", 0.9851, 0.1568, 0.1093], ["Mo", 0.4858, 0.8241, 0.0502], ["S", 0.1521, 0.4908, 0.991], ["S", 0.1527, 0.4904, 0.1098], ["Mo", 0.4853, 0.3233, 0.0496], ["S", 0.1529, 0.991, 0.9904], ["S", 0.152, 0.991, 0.1094], ["Mo", 0.6514, 0.6565, 0.0491], ["S", 0.3191, 0.3243, 0.9904], ["S", 0.3197, 0.3244, 0.1092], ["Mo", 0.819, 0.9914, 0.0493], ["S", 0.4842, 0.6571, 0.9903], ["S", 0.4861, 0.6572, 0.1092], ["Mo", 0.652, 0.1576, 0.05], ["S", 0.3179, 0.8234, 0.9916], ["S", 0.3193, 0.8249, 0.1097], ["Mo", 0.8183, 0.4897, 0.0504], ["S", 0.4855, 0.1571, 0.9903], ["S", 0.4859, 0.1583, 0.1093], ["Mo", 0.9854, 0.8242, 0.0498], ["S", 0.6525, 0.4895, 0.9901], ["S", 0.6508, 0.4903, 0.109], ["Mo", 0.9858, 0.3241, 0.0503], ["S", 0.6517, 0.9912, 0.9905], ["S", 0.6529, 0.9914, 0.1092], ["O", 0.7317, 0.2476, 0.3605], ["O", 0.8339, 0.1453, 0.6154], ["O", 0.1307, 0.5144, 0.6257], ["B", 0.4786, 0.0644, 0.5132], ["Hf", 0.2912, 0.8581, 0.8382], ["Hf", 0.0535, 0.8038, 0.5606], ["Hf", 0.1811, 0.3544, 0.4251], ["O", 0.3666, 0.5119, 0.3962], ["O", 0.1765, 0.5017, 0.4752], ["Hf", 0.426, 0.7122, 0.7653], ["O", 0.1015, 0.7793, 0.3696], ["O", 0.6962, 0.6224, 0.4813], ["O", 0.2683, 0.4889, 0.7473], ["Hf", 0.9302, 0.3454, 0.3225], ["O", 0.3882, 0.5913, 0.6516], ["Hf", 0.3021, 0.7203, 0.6238], ["O", 0.5914, 0.5078, 0.6391], ["O", 0.4967, 0.4382, 0.5265], ["O", 0.0728, 0.1551, 0.6496], ["O", 0.4702, 0.283, 0.3495], ["B", 0.3066, 0.1813, 0.83], ["O", 0.1604, 0.7381, 0.4514], ["Hf", 0.1076, 0.566, 0.7557], ["Hf", 0.9309, 0.4272, 0.6556], ["O", 0.9825, 0.5914, 0.701], ["O", 0.0493, 0.4235, 0.385], ["O", 0.2562, 0.6616, 0.8132], ["B", 0.1732, 0.8347, 0.4137], ["O", 0.8956, 0.6158, 0.6003], ["O", 0.738, 0.3908, 0.6803], ["Hf", 0.2115, 0.0436, 0.6497], ["O", 0.3978, 0.6793, 0.5593], ["O", 0.8862, 0.0648, 0.7144], ["Hf", 0.8486, 0.0301, 0.3839], ["O", 0.9485, 0.5912, 0.5179], ["O", 0.4071, 0.1396, 0.5046], ["Hf", 0.4681, 0.5537, 0.5874], ["O", 0.2877, 0.7202, 0.7081], ["O", 0.4202, 0.3051, 0.8389], ["Hf", 0.3962, 0.3918, 0.7717], ["B", 0.8952, 0.7922, 0.2316], ["Hf", 0.9975, 0.5081, 0.45], ["O", 0.7898, 0.6938, 0.7168], ["O", 0.2544, 0.2413, 0.3755], ["B", 0.7561, 0.7099, 0.5225], ["Hf", 0.6995, 0.0005, 0.6734], ["Hf", 0.7951, 0.5181, 0.7486], ["O", 0.4415, 0.7218, 0.4436], ["O", 0.6234, 0.8354, 0.7264], ["O", 0.5887, 0.8069, 0.8271], ["O", 0.9921, 0.865, 0.6254], ["O", 0.888, 0.144, 0.3241], ["B", 0.6949, 0.7095, 0.3673], ["O", 0.1442, 0.0407, 0.566], ["Hf", 0.2165, 0.4071, 0.6702], ["Hf", 0.8026, 0.2016, 0.5386], ["O", 0.2483, 0.9766, 0.4203], ["B", 0.8926, 0.5242, 0.562], ["O", 0.9098, 0.9036, 0.8109], ["O", 0.4351, 0.9091, 0.7762], ["O", 0.8704, 0.324, 0.4785], ["O", 0.0753, 0.0138, 0.7131], ["O", 0.2615, 0.2551, 0.4731], ["Hf", 0.3164, 0.7245, 0.4955], ["Hf", 0.9133, 0.6802, 0.3406], ["O", 0.2842, 0.3671, 0.5913], ["O", 0.5735, 0.3883, 0.748], ["O", 0.0353, 0.4081, 0.2603], ["O", 0.6884, 0.5866, 0.3517], ["Hf", 0.3175, 0.235, 0.545], ["O", 0.857, 0.3923, 0.5779], ["O", 0.1398, 0.8165, 0.7772], ["O", 0.3335, 0.3453, 0.2931], ["B", 0.6569, 0.1474, 0.3985], ["O", 0.9253, 0.4882, 0.7916], ["O", 0.2016, 0.7503, 0.5602], ["Hf", 0.0966, 0.9669, 0.7869], ["B", 0.4589, 0.6479, 0.4061], ["O", 0.3609, 0.1076, 0.7071], ["O", 0.6118, 0.1093, 0.698], ["O", 0.6789, 0.6841, 0.5663], ["B", 0.5817, 0.4865, 0.4834], ["Hf", 0.7819, 0.7, 0.6408], ["O", 0.7686, 0.8779, 0.6307], ["O", 0.8578, 0.5406, 0.4116], ["O", 0.9306, 0.9221, 0.213], ["O", 0.2667, 0.0425, 0.8413], ["O", 0.8427, 0.4794, 0.3171], ["O", 0.005, 0.1623, 0.4221], ["O", 0.247, 0.8864, 0.6454], ["O", 0.4936, 0.8867, 0.6444], ["Hf", 0.6745, 0.3957, 0.3786], ["Hf", 0.9321, 0.0217, 0.5886], ["Hf", 0.5236, 0.3103, 0.6753], ["O", 0.3456, 0.3324, 0.6959], ["B", 0.0036, 0.0802, 0.6955], ["B", 0.3541, 0.2959, 0.3377], ["O", 0.6041, 0.1312, 0.5379], ["O", 0.0294, 0.3761, 0.7076], ["O", 0.5228, 0.5954, 0.7788], ["Hf", 0.3696, 0.1801, 0.4263], ["O", 0.5549, 0.4019, 0.4422], ["O", 0.8939, 0.8172, 0.5242], ["O", 0.688, 0.0476, 0.4108], ["O", 0.5862, 0.7272, 0.3792], ["O", 0.7946, 0.6789, 0.2046], ["O", 0.1378, 0.7658, 0.8887], ["O", 0.7627, 0.6171, 0.812], ["O", 0.8307, 0.826, 0.3681], ["O", 0.4217, 0.9309, 0.499], ["O", 0.8809, 0.0753, 0.5259], ["O", 0.5626, 0.1794, 0.4201], ["Hf", 0.4111, 0.9551, 0.705], ["O", 0.2121, 0.1883, 0.7947], ["O", 0.9528, 0.7742, 0.2746], ["Hf", 0.7236, 0.7762, 0.7812], ["O", 0.3938, 0.196, 0.6134], ["O", 0.4661, 0.9295, 0.8796], ["H", 0.7828, 0.5924, 0.2182], ["H", 0.9968, 0.9962, 0.2347], ["H", 0.0845, 0.4208, 0.2289], ["H", 0.415, 0.3846, 0.2715], ["H", 0.0836, 0.6662, 0.8937], ["H", 0.5815, 0.8787, 0.8468], ["H", 0.8299, 0.6424, 0.8392], ["H", 0.471, 0.9238, 0.9161]]}, "structure_after_r2scan": {"lattice_angstrom": [[11.0, 0.0, 0.0], [-5.5, 9.526, 0.0], [0.0, 0.0, 26.148]], "sites_fractional": [["Mo", 0.1243, 0.6245, 0.0387], ["S", 0.7908, 0.2911, 0.9791], ["S", 0.7914, 0.2917, 0.0986], ["Mo", 0.2909, 0.958, 0.0388], ["S", 0.9573, 0.624, 0.979], ["S", 0.958, 0.6249, 0.0982], ["Mo", 0.1245, 0.1247, 0.0388], ["S", 0.7915, 0.7915, 0.9784], ["S", 0.7908, 0.7911, 0.0978], ["Mo", 0.2913, 0.4583, 0.0386], ["S", 0.9584, 0.125, 0.9789], ["S", 0.9579, 0.1245, 0.0985], ["Mo", 0.4577, 0.7913, 0.039], ["S", 0.1242, 0.4579, 0.9789], ["S", 0.1245, 0.4579, 0.0985], ["Mo", 0.4581, 0.2916, 0.0385], ["S", 0.1249, 0.9585, 0.9788], ["S", 0.124, 0.9577, 0.0985], ["Mo", 0.6247, 0.6249, 0.0382], ["S", 0.2912, 0.2915, 0.979], ["S", 0.2916, 0.2917, 0.0983], ["Mo", 0.792, 0.9581, 0.0386], ["S", 0.4577, 0.6254, 0.9788], ["S", 0.4582, 0.6246, 0.0983], ["Mo", 0.6246, 0.125, 0.039], ["S", 0.2909, 0.791, 0.9795], ["S", 0.2908, 0.7912, 0.0986], ["Mo", 0.7909, 0.4579, 0.0387], ["S", 0.458, 0.1244, 0.9789], ["S", 0.4577, 0.1251, 0.0985], ["Mo", 0.9578, 0.7915, 0.0384], ["S", 0.6247, 0.458, 0.9786], ["S", 0.6242, 0.4583, 0.0982], ["Mo", 0.9577, 0.2911, 0.0387], ["S", 0.6251, 0.9582, 0.9796], ["S", 0.6252, 0.958, 0.0985], ["O", 0.7474, 0.2663, 0.3659], ["O", 0.8229, 0.1907, 0.6271], ["O", 0.1295, 0.5, 0.627], ["B", 0.4869, 0.0688, 0.5163], ["Hf", 0.3014, 0.8628, 0.8331], ["Hf", 0.0855, 0.8333, 0.5781], ["Hf", 0.1914, 0.3663, 0.4312], ["O", 0.376, 0.5215, 0.4008], ["O", 0.1836, 0.5116, 0.4813], ["Hf", 0.4319, 0.7059, 0.7617], ["O", 0.1147, 0.7971, 0.371], ["O", 0.7256, 0.6366, 0.4916], ["O", 0.2764, 0.4835, 0.7498], ["Hf", 0.946, 0.3655, 0.3281], ["O", 0.3942, 0.5896, 0.6578], ["Hf", 0.3024, 0.7044, 0.6262], ["O", 0.612, 0.5331, 0.6451], ["O", 0.5216, 0.4459, 0.5345], ["O", 0.0602, 0.1644, 0.6518], ["O", 0.4853, 0.304, 0.3563], ["B", 0.3213, 0.1908, 0.8343], ["O", 0.1858, 0.7505, 0.4503], ["Hf", 0.1063, 0.5449, 0.7571], ["Hf", 0.9268, 0.3999, 0.6571], ["O", 0.9872, 0.5774, 0.7039], ["O", 0.0593, 0.4364, 0.3917], ["O", 0.2621, 0.6658, 0.8104], ["B", 0.1918, 0.8487, 0.4146], ["O", 0.906, 0.6496, 0.6051], ["O", 0.7483, 0.3853, 0.6837], ["Hf", 0.2141, 0.0833, 0.6584], ["O", 0.404, 0.6756, 0.5648], ["O", 0.8704, 0.076, 0.7171], ["Hf", 0.8632, 0.0465, 0.3867], ["O", 0.9751, 0.6233, 0.5242], ["O", 0.4111, 0.1393, 0.5077], ["Hf", 0.4833, 0.555, 0.5947], ["O", 0.2711, 0.7049, 0.7081], ["O", 0.4392, 0.3133, 0.8396], ["Hf", 0.4064, 0.3899, 0.7712], ["B", 0.8856, 0.7774, 0.2295], ["Hf", 0.0098, 0.5287, 0.4559], ["O", 0.8086, 0.7031, 0.7205], ["O", 0.2654, 0.2546, 0.3802], ["B", 0.7724, 0.7316, 0.5316], ["Hf", 0.6836, 0.0049, 0.6763], ["Hf", 0.8057, 0.5203, 0.7492], ["O", 0.4659, 0.7173, 0.4567], ["O", 0.6322, 0.8331, 0.7243], ["O", 0.586, 0.7983, 0.8255], ["O", 0.9938, 0.8941, 0.6359], ["O", 0.9055, 0.1646, 0.3283], ["B", 0.7062, 0.7238, 0.3714], ["O", 0.1543, 0.0588, 0.572], ["Hf", 0.2204, 0.401, 0.6726], ["Hf", 0.808, 0.2331, 0.5457], ["O", 0.2661, 0.991, 0.4215], ["B", 0.9088, 0.5593, 0.5676], ["O", 0.9173, 0.9045, 0.8127], ["O", 0.4482, 0.905, 0.7721], ["O", 0.8688, 0.3477, 0.4833], ["O", 0.074, 0.0475, 0.7215], ["O", 0.28, 0.2721, 0.4781], ["Hf", 0.3309, 0.7313, 0.5008], ["Hf", 0.9257, 0.6985, 0.3428], ["O", 0.2942, 0.3689, 0.5955], ["O", 0.581, 0.3851, 0.7481], ["O", 0.0653, 0.4395, 0.2697], ["O", 0.7013, 0.6017, 0.3561], ["Hf", 0.3355, 0.2445, 0.5495], ["O", 0.8637, 0.4246, 0.5819], ["O", 0.1881, 0.868, 0.7655], ["O", 0.3502, 0.3661, 0.299], ["B", 0.6711, 0.163, 0.4028], ["O", 0.931, 0.4907, 0.7953], ["O", 0.2205, 0.7622, 0.5659], ["Hf", 0.1091, 0.9854, 0.791], ["B", 0.4739, 0.6532, 0.4138], ["O", 0.3496, 0.1063, 0.7156], ["O", 0.5768, 0.1123, 0.6947], ["O", 0.6818, 0.7068, 0.5707], ["B", 0.6083, 0.5013, 0.4918], ["Hf", 0.7866, 0.7255, 0.6464], ["O", 0.7696, 0.9096, 0.6302], ["O", 0.8759, 0.5637, 0.4154], ["O", 0.8902, 0.8952, 0.21], ["O", 0.2806, 0.0519, 0.8446], ["O", 0.8564, 0.4961, 0.3217], ["O", 0.0158, 0.1729, 0.4279], ["O", 0.2239, 0.9041, 0.644], ["O", 0.4761, 0.8804, 0.6512], ["Hf", 0.6912, 0.4148, 0.3842], ["Hf", 0.9417, 0.0273, 0.5874], ["Hf", 0.5367, 0.2755, 0.6821], ["O", 0.3347, 0.3119, 0.6964], ["B", 0.991, 0.0959, 0.7], ["B", 0.3682, 0.3147, 0.3435], ["O", 0.6078, 0.1392, 0.5435], ["O", 0.0371, 0.3646, 0.7116], ["O", 0.5337, 0.5941, 0.7742], ["Hf", 0.3839, 0.1935, 0.4302], ["O", 0.5777, 0.4198, 0.4495], ["O", 0.9072, 0.8475, 0.5374], ["O", 0.7017, 0.0615, 0.4133], ["O", 0.5962, 0.7377, 0.3848], ["O", 0.8126, 0.6563, 0.2014], ["O", 0.1193, 0.7717, 0.8707], ["O", 0.7682, 0.6174, 0.8137], ["O", 0.8413, 0.8418, 0.3708], ["O", 0.439, 0.9378, 0.5007], ["O", 0.9024, 0.1228, 0.5343], ["O", 0.5747, 0.1917, 0.4245], ["Hf", 0.3671, 0.9331, 0.7092], ["O", 0.2208, 0.2004, 0.8022], ["O", 0.9471, 0.7785, 0.2749], ["Hf", 0.7317, 0.7762, 0.7828], ["O", 0.4076, 0.2041, 0.6182], ["O", 0.4679, 0.9265, 0.8766], ["H", 0.8215, 0.5813, 0.2165], ["H", 0.9387, 0.9743, 0.2325], ["H", 0.1151, 0.4504, 0.2386], ["H", 0.4313, 0.4048, 0.2772], ["H", 0.0644, 0.673, 0.8784], ["H", 0.5752, 0.8671, 0.8462], ["H", 0.8387, 0.6465, 0.8402], ["H", 0.5088, 0.9718, 0.9084]]}, "definitions": "The barrier for holes is the channel's valence edge less the insulator's, and that for electrons is the insulator's conduction edge less the channel's. By our own rule, the glass's valence edge passes over one filled level for every 20 anions, which in oxides usually puts it 0.2 to 0.7 eV under the highest, and with nitrogen can put it further. Its conduction edge passes over up to as many empty levels that are spread over fewer than ten atoms.", "run_times": ["r²SCAN and HSE06 on the channel in our DFT code, 2 runs (3 to 12 atoms): 8 to 30 s each on 16 vCPUs (AMD EPYC, Intel Xeon).", "melt, quench and vibrations of the glass with PET-MAD, 6 runs (114 atoms): 2,538 to 2,713 s each on 4 vCPUs (AMD EPYC).", "r²SCAN relaxation of the glass in our DFT code, 6 runs (114 atoms): 170 to 969 s each on 16 vCPUs (AMD EPYC, Intel Xeon).", "levels of the glass in our DFT code, once with HSE06 and twice with dielectric-dependent PBE0, 6 runs (114 atoms): 505 to 909 s each on 16 vCPUs (AMD EPYC, Intel Xeon).", "melt and quench of the film with PET-MAD, 16 runs (126 atoms): 1,660 to 2,568 s each on 4 vCPUs (AMD EPYC).", "relaxation of the sheet on the film with PET-MAD and D3, 16 runs (162 atoms): 400 to 730 s each on 4 vCPUs (AMD EPYC).", "r²SCAN+rVV10 relaxation of the stack in our DFT code, 16 runs (162 atoms): 93 to 201 s each on 16 vCPUs (AMD EPYC, Intel Xeon)."]}